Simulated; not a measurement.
{"series": "The ions of Mo(NH2)X2, in the gas", "what_changes": "the ligand X", "about": "These values are gathered from the members' own records, and the series may have further members that aren't given here. A pair of members is compared in the methods that have both. The methods disagree on it if two put it in opposite orders, each by more than any stated margin, and it's otherwise too close to tell if one is within that margin. Signs are counted likewise. A percentage is null where the mean size is within the margin. Agreement between methods doesn't show that they're right.", "quantities": [{"quantity": "the vertical ionisation energy, in eV", "methods_and_checks": ["Single points in PySCF, in a triple-zeta basis with diffuse functions (quadruple zeta for CCSD(T)), on ωB97X-D3(BJ) structures, with a shared spin–orbit shift and, unless the value is vertical, zero-point energy. A member may never have been made. The check that follows covers only the members that are marked as within it. On 24 measured vertical ionisation energies of transition metals' compounds (d⁰ and d¹⁰ halides and oxides, metallocenes and two carbonyls), ωB97M-V is off by a mean of 0.22 eV (2.3%), which passes the limit of 5% that was set beforehand, as do its trends."], "members": [{"member": "MoCp2(NH2) (X = Cp)", "ωB97M-V": 5.27, "PBE0-D3(BJ)": 5.27, "r²SCAN-D4": 5.24, "B2GP-PLYP-D3(BJ)": 5.07}, {"member": "MoF2(NH2) (X = F)", "ωB97M-V": 8.89, "PBE0-D3(BJ)": 8.89, "r²SCAN-D4": 8.63, "B2GP-PLYP-D3(BJ)": 8.79, "CCSD(T)": 8.85}, {"member": "MoCl2(NH2) (X = Cl)", "ωB97M-V": 8.7, "PBE0-D3(BJ)": 8.58, "r²SCAN-D4": 8.33, "B2GP-PLYP-D3(BJ)": 8.48, "CCSD(T)": 8.56}], "agreement": {"margin": 0.05, "all methods": {"on_each_member's_sign": {"agree": 3, "disagree": 0}, "on_each_pair's_order": {"agree": 3, "disagree": 0}}, "PBE0-D3(BJ) against ωB97M-V": {"on_each_member's_sign": {"agree": 3, "disagree": 0}, "on_each_pair's_order": {"agree": 3, "disagree": 0}, "mean_difference": -0.04, "mean_absolute_difference_as_percent_of_the_mean_size": 0.5, "mean_absolute_difference_in_changes_between_members_as_percent_of_their_mean_size": 3.3}, "r²SCAN-D4 against ωB97M-V": {"on_each_member's_sign": {"agree": 3, "disagree": 0}, "on_each_pair's_order": {"agree": 3, "disagree": 0}, "mean_difference": -0.22, "mean_absolute_difference_as_percent_of_the_mean_size": 2.9, "mean_absolute_difference_in_changes_between_members_as_percent_of_their_mean_size": 9.4}, "B2GP-PLYP-D3(BJ) against ωB97M-V": {"on_each_member's_sign": {"agree": 3, "disagree": 0}, "on_each_pair's_order": {"agree": 3, "disagree": 0}, "mean_difference": -0.173, "mean_absolute_difference_as_percent_of_the_mean_size": 2.3, "mean_absolute_difference_in_changes_between_members_as_percent_of_their_mean_size": 3.3}, "CCSD(T) against ωB97M-V": {"on_each_member's_sign": {"agree": 2, "disagree": 0}, "on_each_pair's_order": {"agree": 1, "disagree": 0}, "mean_difference": -0.09, "mean_absolute_difference_as_percent_of_the_mean_size": 1.0, "mean_absolute_difference_in_changes_between_members_as_percent_of_their_mean_size": 52.6}}}, {"quantity": "the adiabatic ionisation energy, in eV", "methods_and_checks": ["Single points in PySCF, in a triple-zeta basis with diffuse functions (quadruple zeta for CCSD(T)), on ωB97X-D3(BJ) structures, with a shared spin–orbit shift and, unless the value is vertical, zero-point energy. A member may never have been made. Each ion has the lowest form that any start reached. Other isomers weren't searched for, and may lie lower. The check that follows covers only the members that are marked as within it. On 23 measured adiabatic ionisation energies of transition metals' compounds (small oxides, carbonyls, Cp compounds and three monofluorides), ωB97M-V is off by a mean of 0.22 eV (2.9%), which passes the limit of 5% that was set beforehand, as do its trends."], "members": [{"member": "MoCp2(NH2) (X = Cp)", "ωB97M-V": 5.18, "PBE0-D3(BJ)": 5.17, "r²SCAN-D4": 5.18, "B2GP-PLYP-D3(BJ)": 4.99}, {"member": "MoF2(NH2) (X = F)", "ωB97M-V": 8.42, "PBE0-D3(BJ)": 8.38, "r²SCAN-D4": 8.21, "B2GP-PLYP-D3(BJ)": 8.4, "CCSD(T)": 8.41}, {"member": "MoCl2(NH2) (X = Cl)", "ωB97M-V": 8.34, "PBE0-D3(BJ)": 8.25, "r²SCAN-D4": 8.08, "B2GP-PLYP-D3(BJ)": 8.2, "CCSD(T)": 8.28}], "agreement": {"margin": 0.05, "all methods": {"on_each_member's_sign": {"agree": 3, "disagree": 0}, "on_each_pair's_order": {"agree": 3, "disagree": 0}}, "PBE0-D3(BJ) against ωB97M-V": {"on_each_member's_sign": {"agree": 3, "disagree": 0}, "on_each_pair's_order": {"agree": 3, "disagree": 0}, "mean_difference": -0.0467, "mean_absolute_difference_as_percent_of_the_mean_size": 0.6, "mean_absolute_difference_in_changes_between_members_as_percent_of_their_mean_size": 2.5}, "r²SCAN-D4 against ωB97M-V": {"on_each_member's_sign": {"agree": 3, "disagree": 0}, "on_each_pair's_order": {"agree": 3, "disagree": 0}, "mean_difference": -0.157, "mean_absolute_difference_as_percent_of_the_mean_size": 2.1, "mean_absolute_difference_in_changes_between_members_as_percent_of_their_mean_size": 8.0}, "B2GP-PLYP-D3(BJ) against ωB97M-V": {"on_each_member's_sign": {"agree": 3, "disagree": 0}, "on_each_pair's_order": {"agree": 3, "disagree": 0}, "mean_difference": -0.117, "mean_absolute_difference_as_percent_of_the_mean_size": 1.6, "mean_absolute_difference_in_changes_between_members_as_percent_of_their_mean_size": 5.2}, "CCSD(T) against ωB97M-V": {"on_each_member's_sign": {"agree": 2, "disagree": 0}, "on_each_pair's_order": {"agree": 1, "disagree": 0}, "mean_difference": -0.035, "mean_absolute_difference_as_percent_of_the_mean_size": 0.4, "mean_absolute_difference_in_changes_between_members_as_percent_of_their_mean_size": 62.5}}}, {"quantity": "the adiabatic electron affinity, in eV", "methods_and_checks": ["Single points in PySCF, in a triple-zeta basis with diffuse functions (quadruple zeta for CCSD(T)), on ωB97X-D3(BJ) structures, with a shared spin–orbit shift and, unless the value is vertical, zero-point energy. A member may never have been made. Each ion has the lowest form that any start reached. Other isomers weren't searched for, and may lie lower. The check that follows covers only the members that are marked as within it. On 36 measured adiabatic electron affinities of transition metals' compounds (mostly oxides and carbonyls, with only two halides), ωB97M-V is off by a mean of 0.20 eV (9.8%), which passes the limit of 12% that was set beforehand, as do its trends."], "members": [{"member": "MoCp2(NH2) (X = Cp)", "ωB97M-V": 0.54, "PBE0-D3(BJ)": 0.54, "r²SCAN-D4": 0.55, "B2GP-PLYP-D3(BJ)": 0.72}, {"member": "MoF2(NH2) (X = F)", "note": "The quintet of MoF2(NH2)⁻ lies too close to its triplet to be sure of its spin. In the reference determinant of B2GP-PLYP-D3(BJ), MoF2(NH2)⁻ is a mixture of spins (⟨S²⟩ is 2.24, against 2.00 for a pure triplet), which makes B2GP-PLYP-D3(BJ) less sure.", "ωB97M-V": 0.76, "PBE0-D3(BJ)": 0.62, "r²SCAN-D4": 0.65, "B2GP-PLYP-D3(BJ)": 0.75, "CCSD(T)": 0.83}, {"member": "MoCl2(NH2) (X = Cl)", "ωB97M-V": 1.56, "PBE0-D3(BJ)": 1.45, "r²SCAN-D4": 1.42, "B2GP-PLYP-D3(BJ)": 1.45, "CCSD(T)": 1.52}], "agreement": {"margin": 0.05, "all methods": {"on_each_member's_sign": {"agree": 3, "disagree": 0}, "on_each_pair's_order": {"agree": 2, "disagree": 0, "too_close_to_tell": 1}}, "PBE0-D3(BJ) against ωB97M-V": {"on_each_member's_sign": {"agree": 3, "disagree": 0}, "on_each_pair's_order": {"agree": 3, "disagree": 0}, "mean_difference": -0.0833, "mean_absolute_difference_as_percent_of_the_mean_size": 8.7, "mean_absolute_difference_in_changes_between_members_as_percent_of_their_mean_size": 13.7}, "r²SCAN-D4 against ωB97M-V": {"on_each_member's_sign": {"agree": 3, "disagree": 0}, "on_each_pair's_order": {"agree": 3, "disagree": 0}, "mean_difference": -0.08, "mean_absolute_difference_as_percent_of_the_mean_size": 9.1, "mean_absolute_difference_in_changes_between_members_as_percent_of_their_mean_size": 14.7}, "B2GP-PLYP-D3(BJ) against ωB97M-V": {"on_each_member's_sign": {"agree": 3, "disagree": 0}, "on_each_pair's_order": {"agree": 2, "disagree": 0, "too_close_to_tell": 1}, "mean_difference": 0.02, "mean_absolute_difference_as_percent_of_the_mean_size": 10.5, "mean_absolute_difference_in_changes_between_members_as_percent_of_their_mean_size": 28.4}, "CCSD(T) against ωB97M-V": {"on_each_member's_sign": {"agree": 2, "disagree": 0}, "on_each_pair's_order": {"agree": 1, "disagree": 0}, "mean_difference": 0.015, "mean_absolute_difference_as_percent_of_the_mean_size": 4.7, "mean_absolute_difference_in_changes_between_members_as_percent_of_their_mean_size": 13.7}}}, {"quantity": "the peak of the total cross section for ionisation by electrons, in Å²", "methods_and_checks": ["The binary-encounter-Bethe (BEB) model, on PySCF's Hartree–Fock orbitals with its threshold moved to DFT's ionisation energy, or on G₀W₀'s levels from ωB97X-D3(BJ). Both have core potentials beyond Ne. On 1 measured peak cross section of a transition metal's compound, BEB on Hartree–Fock's levels is off by 0.30 Å² (2.0%), but that is too few to judge."], "members": [{"member": "MoCp2(NH2) (X = Cp)", "BEB on Hartree–Fock's levels": 30.4, "BEB on G₀W₀'s levels": 36.0}, {"member": "MoF2(NH2) (X = F)", "BEB on Hartree–Fock's levels": 8.55, "BEB on G₀W₀'s levels": 10.3}, {"member": "MoCl2(NH2) (X = Cl)", "BEB on Hartree–Fock's levels": 13.1, "BEB on G₀W₀'s levels": 15.3}], "agreement": {"BEB on G₀W₀'s levels against BEB on Hartree–Fock's levels": {"on_each_member's_sign": {"agree": 3, "disagree": 0}, "on_each_pair's_order": {"agree": 3, "disagree": 0}, "mean_difference": 3.18, "mean_absolute_difference_as_percent_of_the_mean_size": 18.3, "mean_absolute_difference_in_changes_between_members_as_percent_of_their_mean_size": 17.6}}}, {"quantity": "the mean static electronic polarisability, in Å³", "methods_and_checks": ["ωB97M-V without its VV10 term, in PySCF, with all electrons in x2c-TZVPPall and diffuse functions. The polarisability is the electronic part alone, from the dipole in small static fields. The check that follows covers only the members that are marked as within it. On 16 measured polarisabilities (of hydrides, halides, three metallocenes and OsO4), ωB97M-V is off by a mean of 0.31 Å³ (3.6%), which passes the limit of 6% that was set beforehand, as do its trends."], "members": [{"member": "MoCp2(NH2) (X = Cp)", "ωB97M-V": 22.2}, {"member": "MoF2(NH2) (X = F)", "ωB97M-V": 7.15}, {"member": "MoCl2(NH2) (X = Cl)", "ωB97M-V": 11.8}]}]}